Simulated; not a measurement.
{"formula": "CoSi", "space_group": "P2_13", "property": "the elastic constants, and the bulk, shear and Young's moduli", "method": {"name": "small strains, starting from the crystal as relaxed in vdW-DF-cx", "program": "VASP 6.6.1", "run_in": "vdW-DF-cx", "as_run": ["VASP strained the relaxed crystal, in vdW-DF-cx."], "in_general": "The cell is strained slightly along each independent direction, its atoms are relaxed, and the elastic constants are read from the stresses, in the ground state's own method and magnetic order. The moduli are Hill's means for a dense polycrystal at 0 K. They say how a perfect crystal gives at first, and nothing of when it yields or breaks. Our DFT code, VASP or ABINIT gives the forces and stresses, and our own scripts fit the constants to them. Outside our DFT code they also relax the atoms, and they correct VASP's stress for its cutoff."}, "notes": ["VASP strained the relaxed crystal, in vdW-DF-cx."], "structure": {"cell": {"a": 4.401}, "sites": [["Co", "4a", 0.1042, 0.1042, 0.1042], ["Si", "4a", 0.4068, 0.4068, 0.4068]], "relaxed_in": "vdW-DF-cx", "starting_structure": "a measured one from the Crystallography Open Database"}, "values": {"bulk_modulus_in_GPa": 234, "shear_modulus_in_GPa": 123, "Young's_modulus_in_GPa": 315}, "notes_on_the_results": {"notes": ["Elastic constants in GPa (atoms relaxed under strains of about 2%): C₁₁ = 393, C₁₂ = 154, C₄₄ = 126.", "A polycrystal, by Hill's mean: bulk modulus 234 GPa, shear modulus 123 GPa, Young's modulus 315 GPa, Poisson's ratio 0.28."]}, "run_times": {"this_calculation": ["The learned potential PET-OMat, finite-difference Hessian to precondition DFT's relaxation, 2 runs (8 atoms): 12 s each on 4 vCPUs (AMD EPYC).", "VASP, vdW-DF-cx relaxation in a fixed cell for the elastic constants, 2 runs (8 atoms, 15×15×15 k-mesh, 3 steps): 23 to 36 min each on 16 vCPUs.", "Together these used 16 vCPU-hours."]}}